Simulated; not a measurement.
{"formula": "C7H6MnN4O2", "space_group": "P2_1/c", "property": "orbital make-up of the electronic states", "method": {"name": "r²SCAN+rVV10, with Löwdin's projections of the states", "program": "our DFT code", "known_error": "In our tests on 61 crystals, our DFT code and VASP agreed within 0.05 eV on a centre and 1 point on a share nine times in ten, but another choice of orbitals often changes a share by 10 to 60% of itself, and typically moves a centre by 0.1 eV, or by 0.3 for an early metal's d and 0.7 for a metal's p."}, "notes": ["Our DFT code projects the states on free atoms' orbitals, made orthogonal by Löwdin's method, and our own script averages over energy, so counts and shares are approximate.", "A shell's centre is the mean energy of the middle 80% of its filled states, over all its element's atoms, and its marks are the means around their 10% and 90% points. Its count includes its share of the bonds, so a formally empty shell has one too.", "Energies are from the valence-band top, and states are counted down to −12 eV. A shell may have gaps between its marks, so its centre is a mean and needn't be a level. Weight in a distant band can pull a mark far out, and the centre too.", "The shares of the highest filled and the lowest empty state are means over any states that are degenerate with them. Those within 0.3 eV can differ, since a flatter band nearby can outweigh that state.", "The rest of the states lies in shells that aren't named, such as most elements' outer s, or in no orbital, as between the atoms. Most metals' empty p shells aren't projected on, so their neighbours' counts and shares take in part of that weight.", "The remaining notes are on the crystal's structure and ground state.", "r²SCAN makes azides too stable beside N₂. So an azide can seem stable though the real one would release energy by giving off N₂.", "Without a U, the gap in r²SCAN+rVV10 of a compound with moments on an open d shell can be several times too narrow.", "r²SCAN+rVV10 can choose the wrong magnetic order, or give one to a crystal that really has none."], "caution": "Some of these results are doubtful; see the notes after them.", "values": {"filled_shells": {"Mn 3d": {"electrons_per_atom": 5.2, "centre_eV": -2.13, "lower_mark_eV": -5.1, "upper_mark_eV": -0.4}, "C 2p": {"electrons_per_atom": 2.7, "centre_eV": -5.73, "lower_mark_eV": -10.4, "upper_mark_eV": -1.8}, "O 2p": {"electrons_per_atom": 4.8, "centre_eV": -4.62, "lower_mark_eV": -8.6, "upper_mark_eV": -1.8}, "N 2p": {"electrons_per_atom": 3.5, "centre_eV": -6.21, "lower_mark_eV": -9.1, "upper_mark_eV": -1.7}, "H 1s": {"electrons_per_atom": 0.6, "centre_eV": -7.07, "lower_mark_eV": -10.8, "upper_mark_eV": -3.9}}, "shares_within_0.3_eV_of_the_valence_band_top_percent": {"Mn 3d": 50, "N 2p": 20, "C 2p": 14, "O 2p": 10, "the rest": 6}, "shares_within_0.3_eV_of_the_conduction_band_bottom_percent": {"C 2p": 62, "O 2p": 13, "Mn 3d": 11, "N 2p": 7, "H 1s": 1, "the rest": 6}, "shares_of_the_highest_filled_state_percent": {"Mn 3d": 47, "N 2p": 21, "C 2p": 16, "O 2p": 9, "the rest": 6}, "shares_of_the_lowest_empty_state_percent": {"C 2p": 61, "O 2p": 13, "Mn 3d": 13, "N 2p": 7, "H 1s": 1, "the rest": 6}}, "structure": {"cell": {"a": 9.204, "b": 10.963, "c": 7.8, "beta": 105.05}, "sites": [["Mn", "4e", 0.0175, 0.1276, 0.3774], ["C", "4e", 0.2261, 0.1999, 0.1414], ["C", "4e", 0.3265, 0.5935, 0.3536], ["C", "4e", 0.3805, 0.1623, 0.1416], ["C", "4e", 0.3868, 0.7011, 0.4388], ["C", "4e", 0.4121, 0.5215, 0.2689], ["C", "4e", 0.442, 0.0543, 0.2257], ["C", "4e", 0.4686, 0.2354, 0.0619], ["O", "4e", 0.1437, 0.124, 0.1945], ["O", "4e", 0.1831, 0.193, 0.5892], ["N", "4e", 0.0832, 0.6901, 0.6731], ["N", "4e", 0.0939, 0.6302, 0.7996], ["N", "4e", 0.1035, 0.5691, 0.927], ["N", "4e", 0.1779, 0.5573, 0.3488], ["H", "4e", 0.1459, 0.5862, 0.458], ["H", "4e", 0.1688, 0.0352, 0.8412], ["H", "4e", 0.3226, 0.7563, 0.5087], ["H", "4e", 0.3742, -0.003, 0.2881], ["H", "4e", 0.3631, 0.0613, 0.7027], ["H", "4e", 0.4215, 0.181, 0.4972]], "relaxed_in": "r²SCAN+rVV10", "starting_structure": "a measured one from the Crystallography Open Database"}, "ground_state": {"method": "r²SCAN+rVV10", "program": "our DFT code", "energy_above_hull_meV_per_atom": 226, "magnetic_order": "antiferromagnetic"}, "notes_on_the_results": {"notes": ["What a shell has below the lowest energy that is counted, as in the 2s bands of N, O and F, is left out, so its count can be short. That limit may run through a band here, so the marks and centres of C 2p and H 1s may depend on it.", "The remaining notes are on the crystal's structure and ground state.", "Its volume ends 6% smaller than in the measured structure from which it began."]}, "run_times": {"this_property": ["Our DFT code, r²SCAN+rVV10 single point with density of states (80 atoms, 36 k-points, 280-point k-mesh for the density of states, spin-polarised): 10 min on 16 vCPUs (AMD EPYC)."]}}